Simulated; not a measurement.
{"formula": "CuZrS3", "space_group": "P2_1/m", "property": "band gap", "method": {"name": "HSE06, without phonons or spin–orbit coupling", "program": "dft", "known_error": "In our tests on 44 magnetic insulators of 3d metals, HSE06 missed the measured gap, mostly an edge of absorption, by 0.7 eV on average, and was usually too wide."}, "notes": ["Whether the gap is direct is judged in the zone of the magnetic cell, which is twice as large as the crystal's primitive cell and folds its bands.", "The remaining notes are on the crystal's structure and ground state.", "r²SCAN can choose the wrong magnetic order, or give one to a crystal that really has none."], "caution": "The crystal's structure or ground state is in some doubt; see the notes after the results.", "structure": {"cell": {"a": 3.619, "b": 8.04, "c": 6.127, "beta": 98.81}, "sites": [["Cu", "2a", 0, 0, 0], ["Zr", "2e", 0.2576, 0.25, 0.5089], ["S", "2e", 0.8547, 0.25, 0.8287], ["S", "4f", 0.2969, 0.5587, 0.6938]], "relaxed_in": "r²SCAN", "starting_structure": "a calculated one from the Alexandria database"}, "values": {"band_gap_eV": 0.84, "gap_type": "indirect", "least_direct_gap_eV": 1.0, "sizes_of_the_largest_moments_within_atomic_spheres_μB": {"Cu": 0.46}}, "ground_state": {"method": "r²SCAN", "program": "dft", "energy_above_hull_meV_per_atom": 83, "band_gap_eV": 0.1, "magnetic_order": "antiferromagnetic"}, "notes_on_the_results": {"notes": ["The remaining notes are on the crystal's structure and ground state.", "Calculated moments can open a gap as narrow as this crystal's in one that is really a metal, as r²SCAN's do in TaSe₂, though a real gap may also be wider."]}, "run_times": {"this_property": ["HSE06 single point with band energies, 4 runs (20 atoms, 24 k-points, spin-polarised): from 82 s (bands at 9 k-points) to 1.9 min (bands at 17 k-points) on 16 vCPUs, summing to 6.1 min.", "PBEsol+U single point (20 atoms, 8 k-points, spin-polarised): 10 s on 4 vCPUs (AMD EPYC).", "HSE06 single point (20 atoms, 24 k-points, spin-polarised): 44 s on 16 vCPUs (AMD EPYC).", "Together these used 1.8 vCPU-hours."]}}